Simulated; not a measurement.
{"formula": "W", "space_group": "Im-3m", "property": "the elastic constants, and the bulk, shear and Young's moduli", "method": {"name": "small strains, starting from the crystal as relaxed in OFR2", "program": "VASP 6.6.1", "run_in": "OFR2", "as_run": ["VASP strained the relaxed crystal, in OFR2."], "in_general": "The cell is strained slightly along each independent direction, its atoms are relaxed, and the elastic constants are read from the stresses, in the ground state's own method and magnetic order. The moduli are Hill's means for a dense polycrystal at 0 K. They say how a perfect crystal gives at first, and nothing of when it yields or breaks. Our DFT code, VASP or ABINIT gives the forces and stresses, and our own scripts fit the constants to them. Outside our DFT code they also relax the atoms, and they correct VASP's stress for its cutoff."}, "notes": ["VASP strained the relaxed crystal, in OFR2."], "structure": {"cell": {"a": 3.155}, "sites": [["W", "2a", 0, 0, 0]], "relaxed_in": "OFR2", "starting_structure": "a measured one from the Crystallography Open Database"}, "values": {"bulk_modulus_in_GPa": 327, "shear_modulus_in_GPa": 158, "Young's_modulus_in_GPa": 407}, "notes_on_the_results": {"notes": ["Elastic constants in GPa (atoms relaxed under strains of about 2%): C₁₁ = 552, C₁₂ = 214, C₄₄ = 151.", "A polycrystal, by Hill's mean: bulk modulus 327 GPa, shear modulus 158 GPa, Young's modulus 407 GPa, Poisson's ratio 0.29."]}, "run_times": {"this_calculation": ["The learned potential PET-OMat, finite-difference Hessian to precondition DFT's relaxation, 2 runs (1 atom): 1 s each on 4 vCPUs (Intel Xeon).", "VASP, OFR2 relaxation in a fixed cell for the elastic constants, 2 runs (1 atom, 30×30×30 k-mesh, 1 step): 2.2 to 2.4 min each on 16 vCPUs (AMD EPYC).", "Together these used 75 vCPU-minutes."]}}